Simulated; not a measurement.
{"formula": "CaGa2As2", "space_group": "P2/m", "property": "band gap", "method": {"name": "HSE06, without phonons or spin–orbit coupling, but for the values that name the coupling", "program": "dft", "known_error": "In our tests on 150 semiconductors to which it gave 1 to 4 eV, HSE06 missed the measured gap by 0.3 eV on average, and was up to about 1 eV too narrow in ionic ones."}, "notes": ["Coordinates of k are in the reciprocal axes of the conventional cell."], "caution": "The crystal's structure or ground state is in some doubt; see the notes after the results.", "structure": {"cell": {"a": 9.377, "b": 3.984, "c": 12.282, "beta": 95.42}, "sites": [["Ca", "1a", 0, 0, 0], ["Ca", "1g", 0.5, 0, 0.5], ["Ca", "2n", 0.2041, 0.5, 0.2739], ["Ga", "2m", 0.1095, 0, 0.5618], ["Ga", "2m", 0.3969, 0, 0.0544], ["Ga", "2n", 0.1899, 0.5, 0.8229], ["Ga", "2n", 0.3942, 0.5, 0.7171], ["As", "2m", 0.0403, 0, 0.7568], ["As", "2m", 0.4435, 0, 0.2585], ["As", "2n", 0.2343, 0.5, 0.0263], ["As", "2n", 0.2644, 0.5, 0.5269]], "relaxed_in": "r²SCAN", "starting_structure": "a guess, made by putting other elements into another crystal's structure, and relaxing or resizing it with learned potentials"}, "values": {"band_gap_eV": 1.05, "gap_type": "direct", "valence_top_at": "zone-boundary point k = (0.5, 0, −0.5)", "conduction_bottom_at": "zone-boundary point k = (0.5, 0, −0.5)", "least_direct_gap_eV": 1.05, "band_gap_with_spin_orbit_eV": 1.05}, "ground_state": {"method": "r²SCAN", "program": "dft", "energy_above_hull_meV_per_atom": 8, "band_gap_eV": 0.8, "magnetic_order": "none"}, "notes_on_the_results": {"notes": ["Spin–orbit coupling doesn't change the gap in r²SCAN on this structure, and so is taken not to change HSE06's.", "The remaining notes are on the crystal's structure and ground state.", "The crystal lies 8 meV per atom above another structure of this formula, one built by analogy with a form of CaGa₂P₂, in space group P6_3/mmc.", "Another structure of this formula, one from the Materials Project in space group R-3m, lies 6 meV per atom below the crystal."]}, "run_times": {"this_property": ["HSE06 single point with band energies (20 atoms, 36 k-points, bands at 7 k-points): 45 s on 32 vCPUs (AMD EPYC).", "r²SCAN+SOC single point with band energies (20 atoms, 24 k-points, with a search for the band edges over many further k-points): 33 s on 16 vCPUs (AMD EPYC).", "Together these used 33 vCPU-minutes.", "Of these, the runs added for a study of the band edges with spin–orbit coupling (methods run: r²SCAN+SOC) used 8.8 vCPU-minutes.", "A calculation may also rest on runs that weren't added for it."]}}